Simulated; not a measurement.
{"formula": "Y6Mg23", "space_group": "Fm-3m", "property": "orbital make-up of the electronic states", "method": {"name": "r²SCAN, with Löwdin's projections of the states", "program": "our DFT code", "known_error": "In our tests on 61 crystals, our DFT code and VASP agreed within 0.05 eV on a centre and 1 point on a share nine times in ten, but another choice of orbitals often changes a share by 10 to 60% of itself, and typically moves a centre by 0.1 eV, or by 0.3 for an early metal's d and 0.7 for a metal's p."}, "notes": ["Our DFT code projects the states on free atoms' orbitals, made orthogonal by Löwdin's method, and our own script averages over energy, so counts and shares are approximate.", "A shell's centre is the mean energy of the middle 80% of its filled states, over all its element's atoms, and its marks are the means around their 10% and 90% points. Its count includes its share of the bonds, so a formally empty shell has one too.", "Energies are from the Fermi level, and states are counted down to −17 eV. A shell may have gaps between its marks, so its centre is a mean and needn't be a level. Weight in a distant band can pull a mark far out, and the centre too.", "Densities of states are of both spins, and are converged to about 5%, except beside narrow peaks and in dips. Those at the Fermi level are averaged over about 0.1 eV, so beside a steep edge they take in its tail.", "The d shell of Y is wide enough to take in part of the neighbours' states, so its weight in the filled states and at the Fermi level can be too high."], "caution": "Some of these results are doubtful; see the notes after them.", "values": {"filled_shells": {"Y 4d": {"electrons_per_atom": 2.5, "centre_eV": -1.08, "lower_mark_eV": -3.0, "upper_mark_eV": -0.2}}, "states_at_the_fermi_level_per_eV_per_atom": 0.59, "mean_states_per_eV_per_atom_in_ranges_from_the_fermi_level": {"−1.5 to 0 eV": 0.58, "−0.3 to 0 eV": 0.6, "0 to 0.3 eV": 0.6, "0 to 1.5 eV": 0.57}, "shares_at_the_fermi_level_percent": {"Y 4d": 50, "the rest": 50}, "states_at_the_fermi_level_per_eV_per_atom_of_its_element": {"Y 4d": 1.43}}, "structure": {"cell": {"a": 14.226}, "sites": [["Y", "24e", 0.3068, 0, 0], ["Mg", "4a", 0, 0, 0], ["Mg", "24d", 0, 0.25, 0.25], ["Mg", "32f", 0.1203, 0.1203, 0.1203], ["Mg", "32f", 0.3307, 0.3307, 0.3307]], "relaxed_in": "r²SCAN", "starting_structure": "a calculated one from the Alexandria database"}, "ground_state": {"method": "r²SCAN", "program": "our DFT code", "energy_above_hull_meV_per_atom": 13, "magnetic_order": "none"}, "notes_on_the_results": {"notes": ["Within 1.5 eV of the Fermi level the density of states, per eV and atom and averaged over about 0.1 eV, is highest (0.88) at +1.05 eV. It stays above half of that from +0.93 to +1.23 eV. Within 1.5 eV of the Fermi level it is lowest (0.26) at +0.80 eV.", "The rest of the states lies in shells that aren't named, such as most elements' outer s, or in no orbital, as between the atoms. At the Fermi level it is so large that the named shells are a poor description. Most metals' empty p shells aren't projected on, so their neighbours' counts and shares take in part of that weight."]}, "run_times": {"this_property": ["Our DFT code, r²SCAN single point with density of states (29 atoms, 5×5×5 k-mesh, 8×8×8 k-mesh for the density of states): 41 s on 16 vCPUs (Intel Xeon)."]}}